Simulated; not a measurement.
{"formula": "Nb3Fe", "space_group": "P2_1/m", "property": "relaxed structure and formation energy", "method": {"name": "r²SCAN", "program": "dft", "known_error": "On magnetic metals in our tests, it missed measured formation enthalpies by 0.08 eV per atom and volumes by 2% on average. Its competing phases and elements may have used any of our builds. Put on one zero, their energies agreed within 0.13 meV per atom in nine of ten, but about one magnetic run in fifty ended in another state."}, "notes": ["The hull is built from a list of measured and predicted phases of these elements, in the same method. Most of those were relaxed by a learned potential and then loosely by DFT, which in a few left the potential's cell as it was.", "In our tests the cohesive energies of 22 transition metals missed by 0.4 eV per atom on average, and a compound carries its elements' errors in proportion.", "The states at the Fermi level are averaged over about 0.1 eV.", "A label such as Nb1 counts that element's sites, in the structure's order.", "The formation energy is relative to bcc Nb and ferromagnetic bcc Fe.", "r²SCAN puts the magnetic metals Cr, Fe and Co too low in energy beside many of their compounds, so one that has been made can seem unstable, most of all where that element is among its competing phases. In our tests, the formation energies of CoSb, Co₂P, Zr₂Co, HfCo₂, FeGe, FeSi and Cr₃Si lay about 0.1 to 0.2 eV per atom above measured ones, but those of Pt's alloys with Cr or Fe (CrPt₃, FePt, FePt₃ and Fe₃Pt) lay about as far below.", "r²SCAN can give a metal moments that are too large, or that the real one lacks, and can choose the wrong order."], "caution": "Some of these results are doubtful; see the notes after them.", "structure": {"cell": {"a": 3.045, "b": 8.611, "c": 5.176, "beta": 102.73}, "sites": [["Nb", "2e", 0.0814, 0.25, 0.1667], ["Nb", "4f", 0.3325, 0.0476, 0.7365], ["Fe", "2e", 0.7708, 0.25, 0.5662]], "relaxed_in": "r²SCAN", "before_relaxation": {"source": "a calculated one from the Alexandria database", "space_group": "P2_1/m", "cell": {"a": 3.068, "b": 8.622, "c": 5.202, "beta": 102.88}, "sites": [["Nb", "2e", 0.0779, 0.25, 0.1629], ["Nb", "4f", 0.3333, 0.0475, 0.7362], ["Fe", "2e", 0.7688, 0.25, 0.5624]]}}, "values": {"formation_energy_eV_per_atom": 0.133, "energy_above_hull_meV_per_atom": 148, "cohesive_energy_eV_per_atom": 5.86, "band_gap_eV": 0.0, "states_at_fermi_level_per_eV_per_atom": 0.74, "unenhanced_sommerfeld_coefficient_mJ_per_K2_per_mol_of_atoms": 1.75, "density_g_per_cm3": 8.39, "volume_Å3_per_atom": 16.55, "magnetic_order": "ferromagnetic", "kind_of_order_is_decided_in_this_method": false, "net_moment_μB_per_formula_unit": 0.34, "dimensions_of_bonding": 3, "is_polar": false, "nearest_neighbours_Å": {"Nb–Fe": 2.46}, "neighbours": {"Nb1": "3 Fe (1 at 2.46, 1 at 2.60 and 1 at 3.04 Å, the nearest two 74° apart) and 12 Nb at 2.95 to 3.37 Å", "Nb2": "3 Fe (1 at 2.46, 1 at 2.47 and 1 at 2.98 Å, the nearest two 76° apart) and 10 Nb at 2.82 to 3.37 Å", "Fe": "9 Nb (6 at 2.46 to 2.60 and 3 at 2.98 to 3.04 Å) and 2 Fe at 3.04 Å"}, "lowest_mixture_of_other_formulas": [{"formula": "Nb", "share_of_atoms": 0.536}, {"formula": "Nb6Fe7", "space_group": "R-3m", "share_of_atoms": 0.464, "formation_energy_eV_per_atom": -0.033, "structure_is_from": "the Materials Project"}], "energy_above_that_mixture_meV_per_atom": 148}, "notes_on_the_results": {"notes": ["DFT reaches this structure both by itself and after a learned potential has taken the relaxation's first steps. No distortion of lower symmetry was looked for, except any that an order of spins or orbitals brings, so the crystal may be unstable against one.", "Another structure of this formula, one built by analogy with a form of Nb₃Os, in space group Pm-3n, lies 105 meV per atom below the crystal. That structure has a formation energy of 0.028 eV per atom and 16.6 Å³ per atom, and is listed with 8 atoms in its primitive cell. On its own mesh of k-points, that structure's gap is zero in r²SCAN.", "The magnetic order is undecided, since the lowest states are too close to rank with confidence."]}, "run_times": {"relaxation_and_ground_state": ["The learned potential PET-OMat, first guess at the structure, which DFT may not use (8 atoms): 9 s on 4 vCPUs (AMD EPYC).", "r²SCAN single point, 11 runs (8 atoms): from 8 s (80 k-points, spin-polarised) to 58 s (240 k-points, spin-polarised, light settings) on 4 vCPUs, summing to 5.8 min.", "r²SCAN single point, 13 runs (spin-polarised): from 13 s (8 atoms, 288 k-points, light settings) to 2.8 min (32 atoms, 60 k-points, light settings) on 16 vCPUs (Intel Xeon), summing to 10 min.", "r²SCAN relaxation, 3 runs (8 atoms, spin-polarised): from 11 s (108 k-points, 5 steps) to 37 s (288 k-points, 7 steps) on 16 vCPUs, summing to 68 s.", "r²SCAN single point, 6 runs (16 atoms, 120 k-points, spin-polarised, light settings): 71 s to 3.2 min each on 16 vCPUs, summing to 14 min.", "r²SCAN single point with band energies (8 atoms, 720 k-points, bands at 510 k-points, spin-polarised): 38 s on 16 vCPUs (AMD EPYC).", "Together these used 7.4 vCPU-hours."]}}